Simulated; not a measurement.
{"formula": "C10H10CdCl2N2", "space_group": "P2_1/c", "property": "band gap under pressure", "method": {"name": "r²SCAN+rVV10, from cells of slightly less and more volume with the shape and atoms relaxed, at 0 K", "program": "dft", "known_error": "In our tests of r²SCAN on nine mostly stiff crystals without moments, the gap's dE/d ln V was on average 1.0 eV from the measured one and its dE/dP 7 meV per GPa, though a soft crystal's error per GPa can be many times that."}, "notes": ["Its molecules, chains or layers are only weakly bound to one another, so the modulus, and any slope per GPa, is rough.", "The remaining notes are on the crystal's structure and ground state.", "The gap in r²SCAN+rVV10 is typically 20 to 30% too narrow, by our tests."], "caution": "Some of these results are doubtful; see the notes after them.", "structure": {"cell": {"a": 3.757, "b": 8.503, "c": 17.674, "beta": 96.08}, "sites": [["N", "4e", 0.0539, 0.202, 0.0908], ["H", "4e", 0.0881, 0.0901, 0.3923], ["H", "4e", 0.2004, 0.5344, 0.239], ["H", "4e", 0.1769, 0.6336, 0.9844], ["H", "4e", 0.285, 0.051, 0.1723], ["H", "4e", 0.3842, 0.2402, 0.7732], ["Cd", "2a", 0, 0, 0], ["C", "4e", 0.0002, 0.5275, 0.8756], ["C", "4e", 0.0491, 0.6507, 0.927], ["C", "4e", 0.1596, 0.059, 0.6973], ["C", "4e", 0.2064, 0.1723, 0.1612], ["C", "4e", 0.2632, 0.2119, 0.7164], ["Cl", "4e", 0.4623, 0.151, 0.9228]], "relaxed_in": "r²SCAN+rVV10", "starting_structure": "a measured one from the Crystallography Open Database"}, "values": {"gap_slope_with_pressure_meV_per_GPa": -30.9, "gap_slope_with_log_volume_eV": 0.41, "least_direct_gap_slope_with_log_volume_eV": -0.58, "hydrostatic_bulk_modulus_GPa": 13.4}, "ground_state": {"method": "r²SCAN+rVV10", "program": "dft", "energy_above_hull_meV_per_atom": 186, "band_gap_eV": 3.68, "magnetic_order": "none"}, "notes_on_the_results": {"notes": ["With 2% less and more volume (steps of 0.02 in ln V), and the shape and atoms relaxed, the pressure changes by +0.29 and −0.25 GPa, which is a bulk modulus of 13.4 GPa. Each 1% of volume changes a by 0.33%, b by 0.34% and c by 0.46%, and the angles too.", "The r²SCAN+rVV10 gap changes by −6 meV when squeezed and by +11 meV when stretched, so dE/d ln V is 0.41 eV and dE/dP is −30.9 meV per GPa. The two sides differ, so that slope is rough.", "The least direct gap changes by +12 meV when squeezed and by −11 meV when stretched, so its dE/d ln V is −0.58 eV and its dE/dP is 43.2 meV per GPa.", "A slope of under 1 eV in the volume is within the method's error, so even its sign is unsure."]}, "run_times": {"this_property": ["r²SCAN+rVV10 relaxation in a fixed cell, 9 runs (50 atoms, 80 k-points): from 15 s (3 steps) to 77 s (8 steps) on 16 vCPUs, summing to 6.2 min.", "r²SCAN+rVV10 single point with band energies, 3 runs (50 atoms): from 14 s (16 k-points, bands at 47 k-points) to 16 s (20 k-points, bands at 47 k-points) on 16 vCPUs (AMD EPYC), summing to 45 s.", "Together these used 1.9 vCPU-hours."]}}